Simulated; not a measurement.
{"formula": "La2PdPt3P4", "space_group": "P-4m2", "property": "orbital make-up of the electronic states", "method": {"name": "r²SCAN, with Löwdin's projections of the states", "program": "our DFT code", "known_error": "In our tests on 61 crystals, our DFT code and VASP agreed within 0.05 eV on a centre and 1 point on a share nine times in ten, but another choice of orbitals often changes a share by 10 to 60% of itself, and typically moves a centre by 0.1 eV, or by 0.3 for an early metal's d and 0.7 for a metal's p."}, "notes": ["Our DFT code projects the states on free atoms' orbitals, made orthogonal by Löwdin's method, and our own script averages over energy, so counts and shares are approximate.", "A shell's centre is the mean energy of the middle 80% of its filled states, over all its element's atoms, and its marks are the means around their 10% and 90% points. Its count includes its share of the bonds, so a formally empty shell has one too.", "Energies are from the Fermi level, and states are counted down to −12 eV, or −17 for La 5d and P 3p. A shell may have gaps between its marks, so its centre is a mean and needn't be a level. Weight in a distant band can pull a mark far out, and the centre too.", "Densities of states are of both spins, and are converged to about 5%, except beside narrow peaks and in dips. Those at the Fermi level are averaged over about 0.1 eV, so beside a steep edge they take in its tail.", "The rest of the states lies in shells that aren't named, such as most elements' outer s, or in no orbital, as between the atoms. Most metals' empty p shells aren't projected on, so their neighbours' counts and shares take in part of that weight.", "The d shell of La is wide enough to take in part of the neighbours' states, so its weight in the filled states and at the Fermi level can be too high.", "The f shell of La is empty in the free atom, so its count is mixed in from other states, and its weight in the filled states and at the Fermi level depends much on the projection.", "These states are calculated without spin–orbit coupling, which would split Pt 5d."], "structure": {"cell": {"a": 4.351, "c": 9.524}, "sites": [["La", "2g", 0, 0.5, 0.2518], ["Pd", "1a", 0, 0, 0], ["Pt", "1b", 0.5, 0.5, 0], ["Pt", "2g", 0, 0.5, 0.6108], ["P", "1c", 0.5, 0.5, 0.5], ["P", "1d", 0, 0, 0.5], ["P", "2g", 0, 0.5, 0.8667]], "relaxed_in": "r²SCAN", "starting_structure": "a calculated one from the Alexandria database"}, "values": {"filled_shells": {"La 5d": {"electrons_per_atom": 2.2, "centre_eV": -3.37, "lower_mark_eV": null, "upper_mark_eV": -0.6}, "La 4f": {"electrons_per_atom": 0.2, "centre_eV": -2.25, "lower_mark_eV": -5.9, "upper_mark_eV": -0.3}, "Pd 4d": {"electrons_per_atom": 9.2, "centre_eV": -3.45, "lower_mark_eV": -5.5, "upper_mark_eV": -1.3}, "Pt 5d": {"electrons_per_atom": 8.8, "centre_eV": -4.4, "lower_mark_eV": -6.7, "upper_mark_eV": -1.9}, "P 3p": {"electrons_per_atom": 3.5, "centre_eV": -4.58, "lower_mark_eV": -7.3, "upper_mark_eV": -1.0}}, "states_at_the_fermi_level_per_eV_per_atom": 0.26, "mean_states_per_eV_per_atom_in_ranges_from_the_fermi_level": {"−1.5 to 0 eV": 0.49, "−0.3 to 0 eV": 0.33, "0 to 0.3 eV": 0.27, "0 to 1.5 eV": 0.33}, "shares_at_the_fermi_level_percent": {"P 3p": 36, "Pt 5d": 23, "La 5d": 16, "Pd 4d": 11, "La 4f": 5, "the rest": 10}, "states_at_the_fermi_level_per_eV_per_atom_of_its_element": {"La 5d": 0.2, "La 4f": 0.064, "Pd 4d": 0.29, "Pt 5d": 0.2, "P 3p": 0.23}}, "ground_state": {"method": "r²SCAN", "program": "our DFT code", "energy_above_hull_meV_per_atom": 59, "magnetic_order": "none"}, "notes_on_the_results": {"notes": ["Part of La 5d lies far down, among the s bands, which pull its lower mark down to −9.6 eV, so that isn't given as a value.", "Within 1.5 eV of the Fermi level the density of states, per eV and atom and averaged over about 0.1 eV, is highest (0.63) at −0.65 eV. Within 1.5 eV of the Fermi level it is lowest (0.25) at +0.10 eV."]}, "run_times": {"this_property": ["Our DFT code, r²SCAN single point with density of states (10 atoms, 256 k-points, 1,575-point k-mesh for the density of states): 24 s on 16 vCPUs (AMD EPYC)."]}}